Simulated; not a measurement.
{"subject": "A step of wet etching: the Si–O bond of Si(OH)₃–OSi(OH)₃, attacked in water by HF, with 4 further water molecules", "context": "The cluster is a free molecule that stands for one site of SiO₂, with no lattice to hold it. The etchant is met in dilute HF. Clusters and etchants are crossed systematically, so this needn't be a workable etch, and one step's rate isn't a film's etch rate.", "cluster_smiles": "O[Si](O)(O)[O:2][Si:1](O)(O)O", "etchant_smiles": "[FH:3]", "numbered_atoms": "1 is the centre, 2 leaves it, and 3 or an atom like it attacks. Protons on N, O, S and halogens are free to move, so the names are of the starting forms.", "total_charge": 0, "method": {"search": "A learned potential (OrbMol-v2), with a correction for the solvent that we fitted to DFT, searched at random for the complexes, intermediates and saddles, with protons passing directly or by way of the other molecules. It kept only paths on which the named etchant breaks the named bond, though a water may bind the centre too, and which leave the cluster's other bonds whole. So an attack by another of the molecules, on another bond or on a capping group may be faster. Most of that search ran on a quicker network that we taught to copy the potential, which then refined the lowest. All structures are closed shells, so no path by way of radicals, or of the solid's own electrons and holes, was searched.", "structures_and_vibrations": "B3LYP-D4 in PySCF, in a C-PCM continuum of water with SMD's radii (but at least 2 Å for metals), then converged the lowest candidates, followed each saddle downhill to both its ends by relaxations in short steps, and gave the vibrations, by differences of its forces. Its basis is def2-SVP on H to F, and def2-TZVP on heavier atoms without the main groups' f functions, with diffuse functions on N, chalcogens and halogens. Every structure, vibration and energy here is from DFT or beyond. ", "energies": "Final energies are single points by PySCF, in the def2-TZVPD basis with density fitting, in SMD's continuum of water at 25 °C, with SMD18's radii for Br and I and at least 2 Å for each metal. Elements past Kr have def2's scalar-relativistic core potentials, and there is no other relativity, no spin–orbit coupling and no counterpoise correction. The second continuum is C-PCM, with 1.2 times the van der Waals radii (1.32 Å for H, and at least 2.4 Å for metals) and no surface tensions. The values in a vacuum are on the same structures. There most ions with two or more negative charges don't bind their last electrons, which only the basis holds in. CCSD(T) is a composite estimate of its basis limit in a vacuum, with ωB97M-V's solvation energy added: Hartree–Fock in quadruple zeta, MP2's correlation extrapolated from triple and quadruple zeta (both by PySCF), and Psi4's DLPNO-CCSD(T) less its local MP2 in triple zeta, with its normal cut-offs, but for a tight one on pairs and looser ones on triples. The bases are jun-cc-pV(n+d)Z for H, B to F and Al to Cl, cc-pwCVnZ for the d block, and aug-cc-pwCVnZ less its highest diffuse shell for the heavier p block, with core potentials from Cu on. The d block's outer cores and the heavier p block's d shells are correlated, and other cores are frozen. On 14 small reactions of ours, the local approximation was 0.014 eV (0.6% of their mean size) from canonical CCSD(T) on average, and at most 0.04 eV (3%), and bound every complex a little too weakly.", "charges_and_bond_orders": "Charges, Wiberg's bond orders (both in intrinsic atomic orbitals) and frontier levels are ωB97M-V's in SMD. Atoms are numbered by their lines in that point's own structure, and angles are in degrees.", "free_energies": "A free energy adds to each method's energy the zero-point and thermal terms of a rigid rotor and harmonic oscillator, with Grimme's free-rotor entropy for soft modes, at 1 mol/L. Each state is the lowest arrangement that was found for it, with no symmetry number or entropy of conformers, so values are for one bond. Changes of conformer and of hydrogen bonds, the moves of protons away from an intermediate's centre or within the reactants' and products' complexes, and a metal's uptake of water are all taken to be fast.", "barriers_and_rates": "The barrier is the largest rise in free energy along the path, from the separate reactants, their complex, or any intermediate that is reached before that rise's top. B3LYP-D4, with estimated thermal terms, judges which minima off the path are so reached. But where such a minimum seemed deep enough to raise the barrier, and its way in lay within about 30 kJ/mol of that top, ωB97M-V at 25 °C settles it for all methods. Every method's barrier is along the path that is lowest by ωB97M-V, which needn't be its own lowest. Rates are Eyring's, with no tunnelling or recrossing. The continuum is that of pure water at 25 °C at every temperature, which is a rough stand-in for a hot or concentrated bath, and its own entropy is counted in the energy. Bringing molecules together costs a gas's entropy here, so a barrier from the separate reactants probably grows too fast with temperature, by roughly 15 kJ/mol in 100 K, and these rates give no reliable activation energy."}, "known_errors": "These calculations missed their check against measurements, in every method. On 31 measured rates of molecules in water, ωB97M-V's barriers are 13 kJ/mol (17%) off on average, which is over a hundredfold in rate. It orders 49 of 53 clearly different pairs of molecules' rates rightly, but its differences are about as far off as the measured ones are large. Against 19 etch rates of Si, Ge and their compounds, each taken as one site's barrier, it's 27 kJ/mol (30%) off, and orders only 16 of 21 clear pairs rightly, so it doesn't predict selectivities. Its 22 activation energies are 30 kJ/mol (51%) too low on average. No molecule tested an oxidation, fluoride's attack on Si, or any bond of Si or Ge but Si–O, and nothing tested HfO₂, ZrO₂, a low-k film or any III–V compound but AlN. For Si–O bonds, ωB97M-V's barriers are 13 kJ/mol (19%) too high on average for four methylsiloxanes with H₃O⁺ and OH⁻, but 30 (30%) too low against six etch rates of silica. In our own tests, three new searches in place of the one, with an earlier and less thorough way of following them up, moved 102 barriers by 4 kJ/mol (6%) on average, 13 of them by over 10, and by at most 26. Converging and vibrating the structures again in a triple-zeta basis on every atom moved 21 smaller cases' barriers by 1.2 kJ/mol (1.4%) on average, and by at most 4. The forces leave out the grid's response. Adding it, on a finer grid, moved 34 structures' free energies by 0.3 kJ/mol on average (0.4% of a typical barrier), and by at most 3.", "separate_reactants": {"about": "The zero of every level is the cluster alone at 1 mol/L, and the etchant together with its waters at 1 mol/L, each in the continuum.", "cluster": {"centre": "Si6", "centre's_charge": 1.98, "centre's_neighbours": [{"atoms": "Si6–O5", "group": "O(Si), which leaves", "length_ang": 1.624, "bond_order": 0.7, "charge": -1.03, "hydrogen_bonds_accepted": 0}, {"atoms": "Si6–O7", "group": "OH", "length_ang": 1.631, "bond_order": 0.75, "charge": -0.92, "hydrogen_bonds_accepted": 0, "angle_from_the_leaving_atom": 113}, {"atoms": "Si6–O8", "group": "OH", "length_ang": 1.633, "bond_order": 0.75, "charge": -0.92, "hydrogen_bonds_accepted": 0, "angle_from_the_leaving_atom": 106}, {"atoms": "Si6–O9", "group": "OH", "length_ang": 1.634, "bond_order": 0.76, "charge": -0.92, "hydrogen_bonds_accepted": 0, "angle_from_the_leaving_atom": 110}], "highest_filled_eV": -11.518, "lowest_empty_eV": 0.468}, "etchant_with_its_waters": {"molecules": "HF + 4 H₂O", "highest_filled_eV": -11.544, "imaginary_modes_counted_as_real_per_cm": ["13i"]}}, "mechanism": "associative: the centre takes a new group, and the bond breaks afterwards", "lowest_path_found": [{"point": "the reactants' complex", "molecules": "Si₂H₆O₇ + F⁻ + H₃O⁺ + 3 H₂O", "free_energy_at_25_C_kJ_per_mol": {"ωB97M-V": 17.8, "PBE0-D3(BJ)": 7.6, "r²SCAN-D4": 2.1, "LC-ωPBE-D3(BJ)": 19.1}, "energy_without_thermal_terms_by_ωB97M-V_kJ_per_mol": -65.6, "centre": "Si6", "centre's_charge": 1.95, "centre's_neighbours": [{"atoms": "Si6–O5", "group": "O(Si), which leaves", "length_ang": 1.631, "bond_order": 0.7, "charge": -1.02, "hydrogen_bonds_accepted": 0}, {"atoms": "Si6–O7", "group": "OH", "length_ang": 1.631, "bond_order": 0.76, "charge": -0.91, "hydrogen_bonds_accepted": 0, "angle_from_the_leaving_atom": 109}, {"atoms": "Si6–O8", "group": "OH", "length_ang": 1.638, "bond_order": 0.73, "charge": -0.91, "hydrogen_bonds_accepted": 1, "angle_from_the_leaving_atom": 110}, {"atoms": "Si6–O9", "group": "OH", "length_ang": 1.626, "bond_order": 0.78, "charge": -0.94, "hydrogen_bonds_accepted": 0, "angle_from_the_leaving_atom": 110}]}, {"point": "saddle 1", "what": "Between the two ends of its descents, Si6–F10 forms.", "unstable_mode_per_cm": "194i", "that_mode_mostly_changes": ["Si6–F10"], "free_energy_at_25_C_kJ_per_mol": {"ωB97M-V": 56.8, "PBE0-D3(BJ)": 54.3, "r²SCAN-D4": 46.6, "LC-ωPBE-D3(BJ)": 60.0, "ωB97M-V in C-PCM": 63.2}, "energy_without_thermal_terms_by_ωB97M-V_kJ_per_mol": -27.8, "centre": "Si6", "centre's_charge": 1.93, "centre's_neighbours": [{"atoms": "Si6–O5", "group": "O(Si), which leaves", "length_ang": 1.628, "bond_order": 0.7, "charge": -1.02, "hydrogen_bonds_accepted": 0}, {"atoms": "Si6–O7", "group": "OH", "length_ang": 1.642, "bond_order": 0.76, "charge": -0.91, "hydrogen_bonds_accepted": 0, "angle_from_the_leaving_atom": 118}, {"atoms": "Si6–O8", "group": "OH", "length_ang": 1.685, "bond_order": 0.63, "charge": -0.87, "hydrogen_bonds_accepted": 1, "angle_from_the_leaving_atom": 96}, {"atoms": "Si6–O9", "group": "OH", "length_ang": 1.655, "bond_order": 0.71, "charge": -0.88, "hydrogen_bonds_accepted": 1, "angle_from_the_leaving_atom": 117}, {"atoms": "Si6–F10", "group": "F", "length_ang": 2.274, "bond_order": 0.2, "charge": -0.71, "hydrogen_bonds_accepted": 1, "angle_from_the_leaving_atom": 85}]}, {"point": "intermediate 1", "what": "an adduct", "molecules": "Si₂H₆O₇F⁻ + H₃O⁺ + 3 H₂O", "free_energy_at_25_C_kJ_per_mol": {"ωB97M-V": 25.9, "PBE0-D3(BJ)": 24.5, "r²SCAN-D4": 15.7, "LC-ωPBE-D3(BJ)": 29.4, "ωB97M-V in C-PCM": 28.5}, "energy_without_thermal_terms_by_ωB97M-V_kJ_per_mol": -55.9, "centre": "Si6", "centre's_charge": 1.92, "centre's_neighbours": [{"atoms": "Si6–O5", "group": "O(Si), which leaves", "length_ang": 1.667, "bond_order": 0.65, "charge": -1.03, "hydrogen_bonds_accepted": 0}, {"atoms": "Si6–O7", "group": "OH", "length_ang": 1.671, "bond_order": 0.72, "charge": -0.92, "hydrogen_bonds_accepted": 0, "angle_from_the_leaving_atom": 120}, {"atoms": "Si6–O8", "group": "OH", "length_ang": 1.762, "bond_order": 0.53, "charge": -0.85, "hydrogen_bonds_accepted": 1, "angle_from_the_leaving_atom": 89}, {"atoms": "Si6–O9", "group": "OH", "length_ang": 1.687, "bond_order": 0.67, "charge": -0.88, "hydrogen_bonds_accepted": 1, "angle_from_the_leaving_atom": 120}, {"atoms": "Si6–F10", "group": "F", "length_ang": 1.768, "bond_order": 0.46, "charge": -0.65, "hydrogen_bonds_accepted": 1, "angle_from_the_leaving_atom": 90}]}, {"point": "saddle 2", "what": "Between the two ends of its descents, H29 moves from O13 to O5.", "unstable_mode_per_cm": "252i", "that_mode_mostly_changes": ["O13–H29", "O5–H29"], "free_energy_at_25_C_kJ_per_mol": {"ωB97M-V": 32.2, "PBE0-D3(BJ)": 34.3, "r²SCAN-D4": 24.7, "LC-ωPBE-D3(BJ)": 37.2, "ωB97M-V in C-PCM": 34.9}, "energy_without_thermal_terms_by_ωB97M-V_kJ_per_mol": -46.8, "centre": "Si6", "centre's_charge": 1.93, "centre's_neighbours": [{"atoms": "Si6–O5", "group": "OH(Si), which leaves", "length_ang": 1.884, "bond_order": 0.4, "charge": -0.9, "hydrogen_bonds_accepted": 0}, {"atoms": "Si6–O7", "group": "OH", "length_ang": 1.662, "bond_order": 0.72, "charge": -0.92, "hydrogen_bonds_accepted": 0, "angle_from_the_leaving_atom": 90}, {"atoms": "Si6–O8", "group": "OH", "length_ang": 1.679, "bond_order": 0.68, "charge": -0.88, "hydrogen_bonds_accepted": 1, "angle_from_the_leaving_atom": 86}, {"atoms": "Si6–O9", "group": "OH", "length_ang": 1.668, "bond_order": 0.69, "charge": -0.9, "hydrogen_bonds_accepted": 0, "angle_from_the_leaving_atom": 86}, {"atoms": "Si6–F10", "group": "F", "length_ang": 1.696, "bond_order": 0.52, "charge": -0.65, "hydrogen_bonds_accepted": 0, "angle_from_the_leaving_atom": 179}], "other_changing_bonds": [{"atoms": "O5–H29", "length_ang": 1.136, "bond_order": 0.48}, {"atoms": "O13–H29", "length_ang": 1.295, "bond_order": 0.34}]}, {"point": "intermediate 2", "what": "an adduct", "molecules": "Si₂H₇O₇F + 4 H₂O", "free_energy_at_25_C_kJ_per_mol": {"ωB97M-V": 32.0, "PBE0-D3(BJ)": 36.7, "r²SCAN-D4": 27.6, "LC-ωPBE-D3(BJ)": 38.5, "ωB97M-V in C-PCM": 30.6}, "energy_without_thermal_terms_by_ωB97M-V_kJ_per_mol": -50.9, "centre": "Si6", "centre's_charge": 1.93, "centre's_neighbours": [{"atoms": "Si6–O5", "group": "OH(Si), which leaves", "length_ang": 1.887, "bond_order": 0.38, "charge": -0.86, "hydrogen_bonds_accepted": 0}, {"atoms": "Si6–O7", "group": "OH", "length_ang": 1.669, "bond_order": 0.69, "charge": -0.88, "hydrogen_bonds_accepted": 1, "angle_from_the_leaving_atom": 86}, {"atoms": "Si6–O8", "group": "OH", "length_ang": 1.671, "bond_order": 0.69, "charge": -0.88, "hydrogen_bonds_accepted": 1, "angle_from_the_leaving_atom": 86}, {"atoms": "Si6–O9", "group": "OH", "length_ang": 1.661, "bond_order": 0.71, "charge": -0.9, "hydrogen_bonds_accepted": 0, "angle_from_the_leaving_atom": 86}, {"atoms": "Si6–F10", "group": "F", "length_ang": 1.695, "bond_order": 0.53, "charge": -0.64, "hydrogen_bonds_accepted": 0, "angle_from_the_leaving_atom": 180}]}, {"point": "saddle 3", "what": "Between the two ends of its descents, Si6–O5 breaks.", "unstable_mode_per_cm": "121i", "that_mode_mostly_changes": ["O5–Si6"], "free_energy_at_25_C_kJ_per_mol": {"ωB97M-V": 34.0, "PBE0-D3(BJ)": 39.1, "r²SCAN-D4": 31.8, "LC-ωPBE-D3(BJ)": 43.8, "ωB97M-V in C-PCM": 32.1}, "energy_without_thermal_terms_by_ωB97M-V_kJ_per_mol": -43.9, "centre": "Si6", "centre's_charge": 1.95, "centre's_neighbours": [{"atoms": "Si6–O5", "group": "OH(Si), which leaves", "length_ang": 2.237, "bond_order": 0.21, "charge": -0.88, "hydrogen_bonds_accepted": 0}, {"atoms": "Si6–O7", "group": "OH", "length_ang": 1.648, "bond_order": 0.73, "charge": -0.92, "hydrogen_bonds_accepted": 0, "angle_from_the_leaving_atom": 80}, {"atoms": "Si6–O8", "group": "OH", "length_ang": 1.656, "bond_order": 0.7, "charge": -0.89, "hydrogen_bonds_accepted": 1, "angle_from_the_leaving_atom": 81}, {"atoms": "Si6–O9", "group": "OH", "length_ang": 1.628, "bond_order": 0.78, "charge": -0.93, "hydrogen_bonds_accepted": 0, "angle_from_the_leaving_atom": 86}, {"atoms": "Si6–F10", "group": "F", "length_ang": 1.656, "bond_order": 0.56, "charge": -0.62, "hydrogen_bonds_accepted": 0, "angle_from_the_leaving_atom": 177}]}, {"point": "the products' complex", "molecules": "SiH₄O₄ + SiH₃O₃F + 4 H₂O", "free_energy_at_25_C_kJ_per_mol": {"ωB97M-V": 4.2, "PBE0-D3(BJ)": -2.2, "r²SCAN-D4": -5.4, "LC-ωPBE-D3(BJ)": 9.8, "ωB97M-V in C-PCM": 2.8}, "energy_without_thermal_terms_by_ωB97M-V_kJ_per_mol": -72.8, "centre": "Si6", "centre's_charge": 2.01, "centre's_neighbours": [{"atoms": "Si6–O5", "group": "OH(Si), which leaves", "length_ang": 3.79, "bond_order": 0, "charge": -0.94, "hydrogen_bonds_accepted": 0}, {"atoms": "Si6–O7", "group": "OH", "length_ang": 1.62, "bond_order": 0.77, "charge": -0.92, "hydrogen_bonds_accepted": 1}, {"atoms": "Si6–O8", "group": "OH", "length_ang": 1.61, "bond_order": 0.81, "charge": -0.94, "hydrogen_bonds_accepted": 0}, {"atoms": "Si6–O9", "group": "OH", "length_ang": 1.639, "bond_order": 0.72, "charge": -0.89, "hydrogen_bonds_accepted": 1}, {"atoms": "Si6–F10", "group": "F", "length_ang": 1.609, "bond_order": 0.62, "charge": -0.59, "hydrogen_bonds_accepted": 0}]}], "barrier": {"at_25_C_kJ_per_mol": {"ωB97M-V": 56.8, "PBE0-D3(BJ)": 54.3, "r²SCAN-D4": 46.6, "LC-ωPBE-D3(BJ)": 60.0, "ωB97M-V in C-PCM": 63.2}, "range_over_the_methods_kJ_per_mol": 16.6, "that_range_as_percent_of_ωB97M-V's_barrier": 29, "by_ωB97M-V_it_runs": "from the separate reactants to saddle 1", "its_parts_by_ωB97M-V_kJ_per_mol": {"energy_in_a_vacuum": -27.1, "the_continuum": -0.7, "zero_point_energy": 19.9, "thermal_enthalpy": -7.4, "minus_T_times_entropy": 72.0}, "the_same_rise_by_the_structures'_B3LYP-D4_kJ_per_mol": 46.9}, "rates": [{"celsius": 25, "barrier_by_ωB97M-V_kJ_per_mol": 56.8, "log10_of_the_rate_per_second_with_1_mol_per_L_of_etchant": {"ωB97M-V": 2.8, "PBE0-D3(BJ)": 3.3, "r²SCAN-D4": 4.6, "LC-ωPBE-D3(BJ)": 2.3, "ωB97M-V in C-PCM": 1.7}, "log10_of_the_dilute_rate_constant_from_the_separate_reactants_by_ωB97M-V_L_per_mol_s": 2.8}, {"celsius": 80, "barrier_by_ωB97M-V_kJ_per_mol": 70.0, "log10_of_the_rate_per_second_with_1_mol_per_L_of_etchant": {"ωB97M-V": 2.5, "PBE0-D3(BJ)": 2.9, "r²SCAN-D4": 4.0, "LC-ωPBE-D3(BJ)": 2.0, "ωB97M-V in C-PCM": 1.6}}], "another_path": {"mechanism": "associative: the centre takes a new group, and the bond breaks afterwards", "points": ["the reactants' complex", {"point": "saddle 4", "what": "Between the two ends of its descents, Si6–F10 forms and H27 moves from O13 to O9.", "unstable_mode_per_cm": "195i", "that_mode_mostly_changes": ["Si6–F10"], "free_energy_at_25_C_kJ_per_mol": {"ωB97M-V": 64.2, "PBE0-D3(BJ)": 60.7, "r²SCAN-D4": 52.6, "LC-ωPBE-D3(BJ)": 67.9, "ωB97M-V in C-PCM": 73.4}, "energy_without_thermal_terms_by_ωB97M-V_kJ_per_mol": -21.3, "centre": "Si6", "centre's_charge": 1.93, "centre's_neighbours": [{"atoms": "Si6–O5", "group": "O(Si), which leaves", "length_ang": 1.624, "bond_order": 0.7, "charge": -1.02, "hydrogen_bonds_accepted": 0}, {"atoms": "Si6–O7", "group": "OH", "length_ang": 1.639, "bond_order": 0.77, "charge": -0.91, "hydrogen_bonds_accepted": 0, "angle_from_the_leaving_atom": 117}, {"atoms": "Si6–O8", "group": "OH", "length_ang": 1.658, "bond_order": 0.71, "charge": -0.89, "hydrogen_bonds_accepted": 1, "angle_from_the_leaving_atom": 115}, {"atoms": "Si6–O9", "group": "OH", "length_ang": 1.688, "bond_order": 0.63, "charge": -0.87, "hydrogen_bonds_accepted": 1, "angle_from_the_leaving_atom": 99}, {"atoms": "Si6–F10", "group": "F", "length_ang": 2.311, "bond_order": 0.18, "charge": -0.71, "hydrogen_bonds_accepted": 1, "angle_from_the_leaving_atom": 86}], "other_changing_bonds": [{"atoms": "O13–H27", "length_ang": 1.02, "bond_order": 0.66}]}, {"point": "intermediate 3", "what": "an adduct", "molecules": "Si₂H₇O₇F + 4 H₂O", "free_energy_at_25_C_kJ_per_mol": {"ωB97M-V": 18.4, "PBE0-D3(BJ)": 20.2, "r²SCAN-D4": 13.2, "LC-ωPBE-D3(BJ)": 24.7, "ωB97M-V in C-PCM": 21.1}, "energy_without_thermal_terms_by_ωB97M-V_kJ_per_mol": -65.5, "centre": "Si6", "centre's_charge": 1.94, "centre's_neighbours": [{"atoms": "Si6–O5", "group": "O(Si), which leaves", "length_ang": 1.637, "bond_order": 0.68, "charge": -1.02, "hydrogen_bonds_accepted": 0}, {"atoms": "Si6–O7", "group": "OH", "length_ang": 1.656, "bond_order": 0.74, "charge": -0.91, "hydrogen_bonds_accepted": 0, "angle_from_the_leaving_atom": 121}, {"atoms": "Si6–O8", "group": "OH", "length_ang": 1.673, "bond_order": 0.69, "charge": -0.89, "hydrogen_bonds_accepted": 1, "angle_from_the_leaving_atom": 117}, {"atoms": "Si6–O9", "group": "OH₂", "length_ang": 1.89, "bond_order": 0.39, "charge": -0.71, "hydrogen_bonds_accepted": 0, "angle_from_the_leaving_atom": 88}, {"atoms": "Si6–F10", "group": "F", "length_ang": 1.721, "bond_order": 0.49, "charge": -0.61, "hydrogen_bonds_accepted": 1, "angle_from_the_leaving_atom": 95}]}, {"point": "saddle 5", "what": "Between the two ends of its descents, H21 moves from O8 to O11.", "unstable_mode_per_cm": "462i", "that_mode_mostly_changes": ["O8–H21", "O11–H21"], "free_energy_at_25_C_kJ_per_mol": {"ωB97M-V": 18.4, "PBE0-D3(BJ)": 16.7, "r²SCAN-D4": 7.5, "LC-ωPBE-D3(BJ)": 21.3, "ωB97M-V in C-PCM": 19.2}, "energy_without_thermal_terms_by_ωB97M-V_kJ_per_mol": -56.5, "note": "By ωB97M-V, with the thermal terms, it lies under a neighbouring minimum, and so is no barrier from that side.", "centre": "Si6", "centre's_charge": 1.92, "centre's_neighbours": [{"atoms": "Si6–O5", "group": "O(Si), which leaves", "length_ang": 1.662, "bond_order": 0.65, "charge": -1.03, "hydrogen_bonds_accepted": 0}, {"atoms": "Si6–O7", "group": "OH", "length_ang": 1.666, "bond_order": 0.72, "charge": -0.92, "hydrogen_bonds_accepted": 0, "angle_from_the_leaving_atom": 120}, {"atoms": "Si6–O8", "group": "OH", "length_ang": 1.792, "bond_order": 0.49, "charge": -0.8, "hydrogen_bonds_accepted": 1, "angle_from_the_leaving_atom": 88}, {"atoms": "Si6–O9", "group": "OH", "length_ang": 1.682, "bond_order": 0.68, "charge": -0.88, "hydrogen_bonds_accepted": 1, "angle_from_the_leaving_atom": 120}, {"atoms": "Si6–F10", "group": "F", "length_ang": 1.749, "bond_order": 0.47, "charge": -0.65, "hydrogen_bonds_accepted": 1, "angle_from_the_leaving_atom": 91}], "other_changing_bonds": [{"atoms": "O8–H21", "length_ang": 1.238, "bond_order": 0.39}, {"atoms": "O11–H21", "length_ang": 1.177, "bond_order": 0.45}]}, "intermediate 1", "saddle 2", "intermediate 2", "saddle 3", "the products' complex"], "barrier_at_25_C_kJ_per_mol": {"ωB97M-V": 64.2, "PBE0-D3(BJ)": 60.7, "r²SCAN-D4": 52.6, "LC-ωPBE-D3(BJ)": 67.9, "ωB97M-V in C-PCM": 73.4}}, "net_reaction": {"about": "That bond's reaction with the neutral reagent, between separate molecules in the continuum with no explicit water, each at 1 mol/L but for water, which is pure. Against eight measured equilibria, ωB97M-V's net reactions are 28 kJ/mol (109%) too favourable for the four in which HF replaces a borate's OH, and 6 (47%) off on average for the rest. Against the NBS tables (Wagman et al., J. Phys. Chem. Ref. Data 11, Suppl. 2, 1982), ωB97M-V in SMD hydrates a lone HF 14 kJ/mol (43%) too weakly, and a water 4 kJ/mol (16%) too strongly, which by itself makes the side with HF too high.", "smiles": "F + O[Si](O)(O)O[Si](O)(O)O >> O[Si](O)(O)F + O[Si](O)(O)O", "free_energy_at_25_C_kJ_per_mol": {"ωB97M-V": -34.1, "PBE0-D3(BJ)": -32.7, "r²SCAN-D4": -37.0, "LC-ωPBE-D3(BJ)": -31.2, "CCSD(T)": -33.4, "ωB97M-V in C-PCM": -30.8}, "energy_without_thermal_terms_by_ωB97M-V_kJ_per_mol": -21.6}, "other_saddles_or_held_points": {"about": "These are the structures' own B3LYP-D4 energies, with no thermal terms, above the reactants' complex. None is on the paths above.", "list": [{"between": ["the products' complex", "intermediate 1"], "is_a_saddle": true, "energy_kJ_per_mol": 52.2, "changing_bonds_ang": ["O–Si 1.92", "O–H 1.19", "O–H 1.23"]}]}, "starts_in_the_search": 10468, "series": ["Si–OSi(OH)₃, with OH or F on the centre, in which what changes is the number of F groups on the centre", "Si(OH)–OSi(OH)₃, with OH or OSi(OH)₃ on the centre, in which what changes is the number of OSi(OH)₃ groups on the centre", "Si(OH)₃ bound to another Si through O, in which what changes is the group that leaves", "Si(OH)₃ bound to a glass's dopant through O, in which what changes is the group that leaves", "Si–OSi(OH)₃, with OH or CH₃ on the centre, in which what changes is the number of CH₃ groups on the centre", "M(OH)₃–OM(OH)₃, in which what changes is the element M", "M(OH)₃–OSi(OH)₃, in which what changes is the element M", "Si(OH)₃–OSi(OH)₃ with each etchant"], "structures_ang": {"the separate cluster": ["O -1.557 0.473 2.389", "Si -0.546 -0.387 1.442", "O -1.241 -1.705 0.764", "O 0.661 -0.760 2.476", "O -0.027 0.503 0.187", "Si 0.542 0.548 -1.333", "O -0.601 0.223 -2.450", "O 1.672 -0.627 -1.416", "O 1.112 2.045 -1.658", "H -2.380 0.815 2.008", "H -1.608 -2.391 1.341", "H 1.400 -1.299 2.157", "H -1.300 0.872 -2.620", "H 2.145 -0.771 -2.250", "H 1.728 2.463 -1.038"], "the reactants' complex": ["O 0.276 -3.604 0.881", "Si 0.520 -2.008 0.632", "O -0.042 -1.074 1.867", "O 2.112 -1.730 0.486", "O -0.314 -1.672 -0.720", "Si -1.128 -0.630 -1.674", "O -2.271 -1.442 -2.508", "O -1.961 0.445 -0.761", "O -0.106 0.098 -2.708", "F 2.869 0.776 0.542", "O -2.624 -0.494 1.775", "O -0.392 2.524 0.005", "O 1.677 1.782 -1.582", "O 0.987 1.360 1.907", "H 0.726 -4.032 1.625", "H -1.034 -0.930 1.920", "H 2.453 -0.795 0.479", "H -2.034 -2.275 -2.943", "H -1.482 1.268 -0.485", "H 0.609 0.683 -2.344", "H -2.578 -0.147 0.855", "H 2.269 2.310 -2.138", "H -3.234 -1.247 1.734", "H 0.394 1.885 1.280", "H 0.341 2.490 -0.661", "H 2.234 1.403 -0.852", "H -0.695 3.445 0.046", "H 1.882 1.151 1.333", "H 0.549 0.459 2.007"], "saddle 1": ["O 1.829 0.977 1.257", "Si 1.398 1.440 -0.241", "O 0.822 2.981 -0.089", "O 2.646 1.389 -1.282", "O 0.197 0.497 -0.804", "Si -0.211 -0.839 -1.640", "O -0.640 -0.659 -3.215", "O -1.725 -1.048 -0.931", "O 0.518 -2.254 -1.185", "F 1.838 -0.608 -2.599", "O -2.134 0.218 1.277", "O -0.024 -0.542 2.538", "O 0.424 -2.943 1.487", "O -1.827 2.740 0.881", "H 1.183 0.449 1.790", "H 0.768 3.525 -0.890", "H 2.498 0.611 -1.912", "H 0.144 -0.557 -3.779", "H -2.256 -1.823 -1.161", "H 1.419 -2.306 -1.549", "H -2.035 -0.284 0.392", "H -2.025 1.223 1.089", "H -1.332 -0.071 1.846", "H -0.057 -0.577 3.507", "H 0.163 -1.474 2.220", "H 0.494 -2.749 0.522", "H 1.282 -3.321 1.733", "H -0.923 2.922 0.537", "H -2.432 3.080 0.203"], "intermediate 1": ["O 0.841 2.896 -0.011", "Si 1.499 1.410 -0.300", "O 2.764 1.583 -1.328", "O 2.055 0.740 1.080", "O 0.298 0.555 -0.953", "Si 0.041 -0.865 -1.789", "O -0.620 -0.831 -3.323", "O -1.560 -0.957 -1.059", "O 0.480 -2.336 -1.089", "F 1.663 -0.753 -2.485", "O -2.069 0.237 1.047", "O 0.023 -0.413 2.476", "O 0.191 -2.900 1.551", "O -1.889 2.753 0.451", "H 1.322 3.522 0.552", "H 2.834 0.843 -1.959", "H 1.372 0.355 1.685", "H 0.044 -0.801 -4.027", "H -2.075 -1.755 -1.239", "H 1.372 -2.625 -1.332", "H -1.867 -0.294 0.138", "H -2.025 1.234 0.838", "H -1.299 0.032 1.671", "H -0.030 -0.377 3.443", "H 0.093 -1.381 2.228", "H -0.628 -3.405 1.673", "H 0.248 -2.726 0.577", "H -2.149 3.346 1.173", "H -0.926 2.912 0.311"], "saddle 2": ["O -0.833 0.336 2.341", "Si -1.099 -0.769 1.181", "O -1.156 -2.254 1.860", "O -2.512 -0.442 0.442", "O 0.153 -0.684 0.084", "Si 0.533 -1.760 -1.415", "O 2.107 -1.917 -0.906", "O 0.103 -0.430 -2.344", "O -0.649 -2.791 -0.845", "F 0.846 -2.712 -2.784", "O -1.859 1.264 -1.569", "O 1.716 1.098 3.002", "O 1.552 1.295 0.263", "O -0.254 3.143 -0.372", "H 0.077 0.536 2.663", "H -1.107 -2.958 1.187", "H -2.452 0.218 -0.294", "H 2.314 -1.525 -0.046", "H 0.193 -0.575 -3.298", "H -0.807 -3.571 -1.396", "H -2.466 1.491 -2.289", "H -1.168 0.670 -1.962", "H -0.891 2.558 -0.852", "H 1.782 1.865 3.593", "H 2.341 0.445 3.356", "H 0.949 2.064 0.040", "H 1.748 1.362 1.228", "H 0.028 3.803 -1.023", "H 0.810 0.240 0.153"], "intermediate 2": ["O -1.479 1.165 1.863", "Si -1.589 -0.100 0.856", "O -1.526 -1.483 1.720", "O -2.947 -0.011 -0.020", "O -0.260 -0.029 -0.177", "Si 0.430 -1.279 -1.411", "O 1.867 -1.137 -0.575", "O 0.067 -0.148 -2.586", "O -0.758 -2.302 -0.862", "F 1.060 -2.395 -2.520", "O -2.465 0.957 -2.466", "O 1.072 1.657 2.587", "O 1.077 2.111 -0.094", "O 2.094 -0.791 2.152", "H -0.595 1.375 2.262", "H -1.373 -2.266 1.162", "H -2.862 0.392 -0.930", "H 2.596 -1.662 -0.939", "H 0.324 -0.409 -3.483", "H -0.778 -3.176 -1.278", "H -1.538 0.638 -2.579", "H -2.407 1.924 -2.487", "H 3.031 -0.921 2.363", "H 1.386 2.087 3.396", "H 1.523 0.771 2.533", "H 0.556 2.883 -0.366", "H 1.190 2.195 0.884", "H 2.030 -0.916 1.175", "H 0.272 0.868 -0.180"], "saddle 3": ["O 0.966 2.994 -0.652", "Si 0.774 1.381 -0.794", "O 0.485 1.019 -2.370", "O 2.122 0.579 -0.369", "O -0.489 0.918 0.156", "Si -0.868 1.365 2.315", "O -2.411 1.394 1.736", "O 0.106 2.651 1.940", "O -0.170 -0.074 2.617", "F -1.189 1.762 3.890", "O -2.047 -0.986 -0.651", "O 0.955 -1.569 -3.293", "O 1.309 -1.629 0.919", "O -0.059 -2.784 -1.107", "H 0.754 3.286 0.260", "H -0.232 1.474 -2.840", "H 1.971 -0.278 0.109", "H 1.907 -2.232 1.385", "H 0.326 3.231 2.684", "H 0.297 -0.599 1.926", "H -2.625 -1.263 0.075", "H -3.088 1.553 2.412", "H -1.425 -1.741 -0.802", "H 1.913 -1.670 -3.398", "H 0.826 -0.629 -3.032", "H -0.181 -3.737 -1.240", "H 0.841 -2.170 0.231", "H -1.114 0.184 -0.164", "H 0.346 -2.431 -1.944"], "the products' complex": ["O -0.591 1.817 0.834", "Si 0.905 2.265 0.324", "O 2.050 1.276 0.919", "O 1.361 3.737 0.881", "O 0.838 2.352 -1.306", "Si -1.880 -0.245 -1.788", "O -0.410 0.136 -2.352", "O -2.460 0.867 -0.778", "O -1.907 -1.716 -1.065", "F -2.905 -0.297 -3.026", "O 1.761 -1.390 0.648", "O -0.970 0.288 2.937", "O -0.757 -2.014 1.459", "O 1.544 -1.538 -2.067", "H -0.693 1.295 1.686", "H 1.944 0.292 0.836", "H 0.863 4.514 0.588", "H 0.394 1.607 -1.775", "H -1.807 1.284 -0.147", "H -1.659 -2.504 -1.574", "H -1.250 -1.968 0.609", "H 1.708 -1.526 -1.090", "H 2.434 -1.927 1.094", "H -0.238 0.296 3.573", "H -0.915 -0.590 2.488", "H 0.887 -1.694 1.003", "H -0.966 -2.879 1.844", "H 2.362 -1.209 -2.470", "H 0.355 -0.528 -2.285"], "saddle 4": ["O 0.313 -0.567 -2.640", "Si -0.779 -0.038 -1.518", "O -2.258 -0.361 -2.094", "O -0.543 1.566 -1.376", "O -0.515 -0.800 -0.109", "Si -0.249 -0.838 1.493", "O -0.792 -2.148 2.314", "O -0.251 0.645 2.234", "O 1.410 -1.154 1.483", "F -2.501 -0.365 1.707", "O 1.144 2.397 0.640", "O -4.125 -0.489 -0.229", "O 2.922 0.547 0.243", "O 2.945 0.050 -2.237", "H 0.225 -1.474 -2.973", "H -3.012 -0.423 -1.434", "H 0.086 1.926 -0.708", "H -1.749 -2.073 2.469", "H -1.173 0.936 2.360", "H 1.813 -1.385 2.334", "H 0.653 1.959 1.376", "H 1.304 3.316 0.906", "H 3.495 -0.719 -2.457", "H -4.562 -1.353 -0.198", "H -3.514 -0.465 0.576", "H 2.356 1.381 0.357", "H 2.386 -0.182 0.715", "H 2.018 -0.212 -2.460", "H 2.952 0.323 -0.774"], "intermediate 3": ["O 0.425 -0.678 -2.644", "Si -0.666 -0.073 -1.562", "O -2.141 -0.397 -2.167", "O -0.391 1.528 -1.491", "O -0.449 -0.762 -0.114", "Si -0.507 -0.857 1.519", "O -0.570 -2.331 2.273", "O -0.230 0.555 2.373", "O 1.363 -1.131 1.493", "F -2.214 -0.652 1.611", "O 0.902 2.456 0.702", "O -4.118 -0.406 -0.331", "O 2.865 0.562 0.345", "O 3.092 -0.066 -2.293", "H 0.318 -1.596 -2.937", "H -2.915 -0.399 -1.543", "H 0.085 1.916 -0.714", "H -1.459 -2.597 2.549", "H -1.042 0.978 2.693", "H 1.775 -1.327 2.350", "H 0.499 1.923 1.426", "H 0.857 3.383 0.979", "H 3.320 0.690 -2.855", "H -4.678 -1.197 -0.381", "H -3.548 -0.547 0.453", "H 2.325 1.382 0.394", "H 1.974 -0.448 1.004", "H 2.154 -0.273 -2.509", "H 2.971 0.365 -0.621"], "saddle 5": ["O 0.840 2.899 0.008", "Si 1.507 1.423 -0.299", "O 2.768 1.623 -1.327", "O 2.071 0.734 1.067", "O 0.311 0.566 -0.963", "Si 0.064 -0.852 -1.795", "O -0.631 -0.826 -3.310", "O -1.565 -0.925 -1.050", "O 0.459 -2.320 -1.077", "F 1.667 -0.762 -2.489", "O -2.068 0.201 1.025", "O 0.075 -0.418 2.488", "O 0.153 -2.920 1.562", "O -1.910 2.773 0.435", "H 1.315 3.521 0.580", "H 2.879 0.883 -1.951", "H 1.393 0.341 1.676", "H 0.015 -0.812 -4.030", "H -2.078 -1.736 -1.177", "H 1.342 -2.640 -1.313", "H -1.825 -0.362 0.021", "H -2.043 1.189 0.831", "H -1.307 0.020 1.649", "H 0.041 -0.375 3.456", "H 0.117 -1.387 2.247", "H -0.685 -3.391 1.683", "H 0.210 -2.735 0.591", "H -2.170 3.368 1.154", "H -0.945 2.922 0.309"]}, "run_times": ["search by a learned potential (OrbMol-v2) plus a model of solvation (29 atoms): 962 s on 32 vCPUs (AMD EPYC).", "convergence of saddles, with the descents to their ends, by B3LYP-D4 in C-PCM water, in PySCF, 6 runs (29 atoms): 245 to 920 s each on 16 vCPUs (AMD EPYC, Intel Xeon).", "relaxation of the lowest candidates by B3LYP-D4 in C-PCM water, in PySCF, 5 runs (29 atoms): 357 to 554 s each on 16 vCPUs (AMD EPYC, Intel Xeon).", "vibrations by B3LYP-D4 in C-PCM water, in PySCF, 10 runs (29 atoms): 529 to 967 s each on 32 vCPUs (AMD EPYC, Intel Xeon).", "def2-TZVPD single points in PySCF, in four functionals in SMD water, and in ωB97M-V also in C-PCM and a vacuum, 11 runs (29 atoms): 513 to 1,196 s each on 8 vCPUs (AMD EPYC, Intel Xeon).", "search by a learned potential (OrbMol-v2) plus a model of solvation, 2 runs (14 to 15 atoms): 152 to 386 s each on 16 vCPUs (AMD EPYC).", "relaxation of the lowest candidates by B3LYP-D4 in C-PCM water, in PySCF (15 atoms): 308 s on 8 vCPUs (Intel Xeon).", "vibrations by B3LYP-D4 in C-PCM water, in PySCF (15 atoms): 172 s on 16 vCPUs (AMD EPYC).", "relaxation of the lowest candidates by B3LYP-D4 in C-PCM water, in PySCF, 4 runs (2 to 14 atoms): 12 to 144 s each on 4 vCPUs (AMD EPYC).", "vibrations by B3LYP-D4 in C-PCM water, in PySCF, 4 runs (2 to 14 atoms): 7 to 233 s each on 4 vCPUs (AMD EPYC).", "search by a learned potential (OrbMol-v2) plus a model of solvation, 3 runs (2 to 9 atoms): 11 to 208 s each on 4 vCPUs (AMD EPYC).", "def2-TZVPD single points in PySCF, in four functionals in SMD water, and in ωB97M-V also in C-PCM and a vacuum, 5 runs (2 to 15 atoms): 11 to 320 s each on 4 vCPUs (AMD EPYC, Intel Xeon)."]}